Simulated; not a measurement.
{"formula": "Y2Cr3O12", "space_group": "Fddd", "property": "electric field gradients and quadrupole couplings", "method": {"name": "r²SCAN", "program": "dft", "known_error": "In our tests on 74 crystals, 83 quadrupole couplings of various elements lay typically 10% from the measured ones, and within 25% four times in five, though small ones can be far off."}, "notes": ["The gradients are for atoms at rest. Vzz is the tensor's principal value of largest size. A coupling is the size of eQVzz/h, for the isotope's tabulated quadrupole moment Q (Stone, IAEA, INDC(NDS)-0833, 2021). A site's number counts its element's sites in the structure's order.", "The remaining notes are on the crystal's structure and ground state.", "The gap in r²SCAN is typically 20 to 30% too narrow, by our tests."], "caution": "The crystal's structure or ground state is in some doubt; see the notes after the results.", "structure": {"origin_choice": 2, "cell": {"a": 6.214, "b": 10.085, "c": 30.185}, "sites": [["Y", "16g", 0.125, 0.125, 0.2949], ["Cr", "8a", 0.125, 0.125, 0.125], ["Cr", "16g", 0.125, 0.125, 0.4607], ["O", "32h", 0.0246, 0.2808, 0.3434], ["O", "32h", 0.0349, 0.2867, 0.6807], ["O", "32h", 0.0451, 0.2837, 0.0092]], "relaxed_in": "r²SCAN", "starting_structure": "a calculated one from the Materials Project"}, "values": {"sites": {"Y": {"Vzz_1e21_V_per_m2": 5.18, "asymmetry": 0.3}, "Cr1": {"Vzz_1e21_V_per_m2": 0.85, "asymmetry": 0.17, "isotope": "53Cr", "quadrupole_coupling_size_MHz": 3.08, "highest_NQR_line_MHz": 1.55}, "Cr2": {"Vzz_1e21_V_per_m2": -2.68, "asymmetry": 0.04, "isotope": "53Cr", "quadrupole_coupling_size_MHz": 9.73, "highest_NQR_line_MHz": 4.87}, "O1": {"Vzz_1e21_V_per_m2": 4.0, "asymmetry": 0.11, "Vzz_axis": "towards a neighbouring Cr", "isotope": "17O", "quadrupole_coupling_size_MHz": 2.47, "highest_NQR_line_MHz": 0.741}, "O2": {"Vzz_1e21_V_per_m2": -3.04, "asymmetry": 0.79, "Vzz_axis": "at 79° to its shortest bond (to Cr)", "isotope": "17O", "quadrupole_coupling_size_MHz": 1.88, "highest_NQR_line_MHz": 0.515}, "O3": {"Vzz_1e21_V_per_m2": 3.98, "asymmetry": 0.51, "Vzz_axis": "towards a neighbouring Cr", "isotope": "17O", "quadrupole_coupling_size_MHz": 2.47, "highest_NQR_line_MHz": 0.707}}}, "ground_state": {"method": "r²SCAN", "program": "dft", "energy_above_hull_meV_per_atom": 13, "magnetic_order": "none"}, "notes_on_the_results": {"notes": ["By Löwdin's projections, O1's p orbital along the axis of Vzz holds 1.50 electrons, and the two across it 1.62 each on average; O2's p orbital along the axis of Vzz holds 1.60 electrons, and the two across it 1.51 each on average; O3's p orbital along the axis of Vzz holds 1.52 electrons, and the two across it 1.65 each on average. These counts move charge from anions to cations, so they compare only between sites with like neighbours, and to about 0.03 electron. In our tests an imbalance of under 0.2 electron followed the gradient poorly.", "The remaining notes are on the crystal's structure and ground state.", "The crystal lies 13 meV per atom above another structure of this formula, one built by analogy with a form of Y₂Mo₃O₁₂, in space group Pba2."]}, "run_times": {"this_property": ["r²SCAN single point with electric field gradients (34 atoms, 80 k-points): 15 s on 16 vCPUs (AMD EPYC).", "r²SCAN single point (34 atoms, 80 k-points): 18 s on 16 vCPUs (AMD EPYC).", "Together these used 8.8 vCPU-minutes."]}}